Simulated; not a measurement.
{"formula": "CaFe4Sb12", "space_group": "Im-3", "property": "a calculation that gave no result", "of": "sound speeds, the Debye temperature, and rough estimates of the thermal conductivity", "method": {"name": "Christoffel's equation for sound, starting from the crystal as relaxed in revTPSS", "program": "VASP 6.6.1", "in_general": "The elastic constants, from strained cells in the ground state's own method, give the speeds and the Debye temperature. Cahill's model gives the conductivity of a glass, and Slack's formula a rough one for the crystal, with no scattering calculated and the anharmonicity guessed from Poisson's ratio. In our test on 51 measured crystals, with r²SCAN's elastic constants, Slack's was typically off by a factor of 2.6, either way. The ground state's own program gives the stresses. Our own scripts fit the elastic constants to them, and apply the published formulas."}, "notes": ["Its times may leave out other runs that it had begun."], "structure": {"cell": {"a": 9.147}, "sites": [["Ca", "2a", 0, 0, 0], ["Fe", "8c", 0.25, 0.25, 0.25], ["Sb", "24g", 0, 0.1629, 0.3334]], "relaxed_in": "revTPSS", "starting_structure": "a calculated one from the Materials Project"}, "notes_on_the_results": {"notes": ["It was stopped before it finished."]}, "run_times": {"this_calculation": ["The learned potential PET-OMat, finite-difference Hessian to precondition DFT's relaxation, 4 runs: from 10 s (34 atoms) to 18 s (68 atoms) on 4 vCPUs, summing to 54 s.", "VASP, revTPSS relaxation, unfinished (68 atoms, 18 k-points, spin-polarised): 10 h on 32 vCPUs (AMD EPYC).", "VASP, revTPSS relaxation, 4 runs (spin-polarised): from 35 min (17 atoms, 256 k-points, 3 steps) to 6.1 h (34 atoms, 32 k-points, 8 steps) on 32 vCPUs (AMD EPYC), summing to 16 h.", "VASP, revTPSS single point, 4 runs (spin-polarised): from 23 min (17 atoms, 256 k-points) to 5.7 h (34 atoms, 128 k-points) on 16 vCPUs (AMD EPYC), summing to 11 h.", "VASP, revTPSS single point, unfinished (68 atoms, 64 k-points, spin-polarised): 10 h on 32 vCPUs (AMD EPYC).", "Together these used 1321 vCPU-hours."]}}